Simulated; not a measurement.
{"formula": "Sr2MgWO6", "space_group": "Fm-3m", "property": "surface energy and band edges", "of": {"face": "(1 0 0)", "terminations": ["Sr2O2, with MgWO4 at 1.98 Å beneath it as cut", "MgWO4, with Sr2O2 at 1.98 Å beneath it as cut"]}, "method": {"name": "r²SCAN on a slab, with HSE06 for the band edges that are marked so", "program": "dft", "known_error": "In our tests on ten faces, ionisation energies were on average 0.4 eV off in HSE06 and 0.8 in r²SCAN, and up to 1.1 and 1.7 too low (MgO), and seven faces' affinities 0.3 and 0.4 eV off on average, and up to 0.9 and 1.2; the surface energy is untested."}, "notes": ["The band edges are the crystal's own, and leave out the face's states in the gap, which either side may hold.", "The cut breaks 25.6 Sr–O (2.80 Å), 3.2 Mg–O (2.04 Å) and 3.2 W–O (1.91 Å) bonds per nm², for the two new faces together.", "The slab's two sides differ, so its energy and stress are their means, and any pair of numbers is in the order of the terminations.", "The slab is bare and stoichiometric. A learned potential (PET-OMat) chose its cut and starting positions, from which r²SCAN relaxed it, with its middle held. A reconstruction may have been missed.", "The values leave out spin–orbit coupling.", "The remaining notes are on the crystal's structure and ground state.", "A real form can lie above another if it is made at high pressure or temperature. DFT can also misrank two forms, as r²SCAN puts rutile above anatase, and hcp Co above bcc.", "In a wide-gap oxide of Ti, V, Nb, Ta, Mo or W, the gap in r²SCAN is typically 0 to 15% below the measured edge of absorption, by our tests."], "caution": "Some of these results are doubtful; see the notes after them.", "values": {"mean_surface_energy_J_per_m2": 1.32, "ionisation_energy_eV": [4.91, 6.22], "electron_affinity_eV": [1.6, 2.91], "ionisation_energy_hse06_eV": [5.58, 6.9], "electron_affinity_hse06_eV": [1.25, 2.57], "filled_surface_states_above_valence_top_eV": 0.83, "mean_tensile_surface_stress_averaged_over_directions_N_per_m": 1.9, "outer_atoms_move_out_from_slab_middle_A": [{"O": 0.05, "Sr": -0.16}, {"W": -0.19, "Mg": 0.01, "O": -0.02}]}, "structure": {"cell": {"a": 7.911}, "sites": [["Sr", "8c", 0.25, 0.25, 0.25], ["Mg", "4a", 0, 0, 0], ["W", "4b", 0.5, 0.5, 0.5], ["O", "24e", 0.2581, 0, 0]], "relaxed_in": "r²SCAN", "starting_structure": "a calculated one from the Materials Project", "slab": {"atoms": 50, "thickness_A": 19.8, "surface_cell": {"a": 5.59, "b": 5.59, "gamma": 90.0}}}, "ground_state": {"method": "r²SCAN", "program": "dft", "energy_above_hull_meV_per_atom": 6, "magnetic_order": "none"}, "notes_on_the_results": {"notes": ["Relaxed in a learned potential, the crystal itself gains a little by distorting, which may have lowered this surface energy by up to 0.07 J/m².", "Another cut of this face gives 1.42 J/m².", "The remaining notes are on the crystal's structure and ground state.", "The crystal lies 6 meV per atom above another structure of this formula, one from the Materials Project in space group I4/m."]}, "run_times": {"this_property": ["The learned potential PET-OMat, first guess at the structure, which DFT may not use (10 atoms): 11 s on 4 vCPUs (AMD EPYC).", "The learned potential PET-OMat, screening and relaxations of candidate slabs, 3 runs (at most 128 atoms): from 59 s (1 face) to 9.1 min (8 faces) on 16 vCPUs (AMD EPYC), summing to 13 min.", "r²SCAN relaxation in a fixed cell, 8 runs (cell with vacuum): from 12 s (30 atoms, 9 k-points, 6 steps) to 56 s (100 atoms, 6 k-points, 9 steps) on 16 vCPUs (AMD EPYC), summing to 3.2 min.", "r²SCAN single point, 11 runs: from 7 s (10 atoms, 112 k-points) to 55 s (50 atoms, 16 k-points, cell with vacuum) on 4 vCPUs (AMD EPYC), summing to 5.1 min.", "r²SCAN single point, 5 runs (cell with vacuum): from 13 s (60 atoms, 6 k-points) to 43 s (100 atoms, 12 k-points) on 16 vCPUs (AMD EPYC), summing to 2.2 min.", "r²SCAN single point with band energies, 4 runs (cell with vacuum): from 37 s (50 atoms, 16 k-points, bands at 17 k-points) to 1.8 min (100 atoms, 12 k-points, bands at 18 k-points) on 16 vCPUs (AMD EPYC), summing to 3.9 min.", "r²SCAN single point with band energies (10 atoms, 4×4×4 k-mesh, bands at 1 k-point): 5 s on 4 vCPUs (AMD EPYC).", "HSE06 single point (10 atoms, 4×4×4 k-mesh): 7 s on 16 vCPUs (AMD EPYC).", "HSE06 single point, 4 runs (cell with vacuum): from 24 s (30 atoms, 9 k-points) to 85 s (60 atoms, 6 k-points) on 16 vCPUs (AMD EPYC), summing to 3.0 min.", "Together these used 7.1 vCPU-hours.", "These runs were for 4 cuts of its faces together."]}}